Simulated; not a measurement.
{"formula": "Hf3TiO8", "space_group": "I-42m", "property": "point defect", "of": {"defect": "Nb on Hf's site", "site": ["Hf", "4d", 0, 0.5, 0.25]}, "method": {"name": "HSE06 supercell at one k-point, with the atoms held where r²SCAN left them after a search in PBEsol, and corrected for its size", "program": "VASP 6.6.1, with our DFT code for the band gap and the permittivities, and pydefect 0.10.1 for the correction", "known_error": "Twenty donors' levels were 0.13 eV from measured ones on average, but the eight deeper than 0.1 eV were 0.3 off and the worst 1.2."}, "notes": ["Where Nb has a partly filled d or f shell, its levels are less sure, since its structures and spins are r²SCAN's, and a hybrid too can misplace such a shell.", "Each charge's spin was chosen in PBEsol, at a k-point that splits degenerate levels, so a higher one may be the true one. Only the nearest neighbours are listed, so longer bonds may be left out.", "The remaining notes are on the crystal's structure and ground state.", "In a wide-gap oxide of Ti, V, Nb, Ta, Mo or W, the gap in r²SCAN is typically 0 to 15% below the measured edge of absorption, by our tests."], "caution": "Some of these results are doubtful; see the notes after them.", "values": {"host_band_gap_eV": 5.16, "stable_charges": null, "transition_levels": [{"charges": "+1/0", "above_valence_band_eV": 3.77, "below_conduction_band_eV": 1.39}, {"charges": "0/-1", "above_valence_band_eV": 4.31, "below_conduction_band_eV": 0.84}, {"charges": "-1/-3", "above_valence_band_eV": null, "below_conduction_band_eV": null}]}, "structure": {"cell": {"a": 5.012, "c": 10.408}, "sites": [["Hf", "2a", 0, 0, 0], ["Hf", "4d", 0, 0.5, 0.25], ["Ti", "2b", 0, 0, 0.5], ["O", "8i", 0.208, 0.208, 0.1572], ["O", "8i", 0.2238, 0.2238, 0.4084]], "relaxed_in": "r²SCAN", "starting_structure": "an ordered model of a disordered alloy, made by putting other elements into a structure from the Materials Project or the Crystallography Open Database and relaxing it with the learned potential PET-OMat"}, "ground_state": {"method": "r²SCAN", "program": "our DFT code", "energy_above_hull_meV_per_atom": 35, "magnetic_order": "none"}, "repeats": [{"of": "the study of a defect in HSE06", "report": ["Where the record gives no value, any figure that this repeat has for it isn't a value either.", "Our DFT code repeated one HSE06 run for each charge that counts, on the structure that was picked from VASP's runs, with its own PAW files. Counting from the valence-band top, it has (+1/0) at 4.00 eV (3.77 eV); (0/−1) at 4.53 eV (4.31 eV); (−1/−3) at 4.81 eV (4.72 eV). VASP's values are in brackets. The gap, the step from the supercell's k-point to the true valence-band top and the permittivity weren't repeated. Our DFT code's orbitals weren't examined, so VASP's runs decide which states count.", "The repeat doesn't remove any doubt that the notes give."], "run_times": {"this_calculation": ["Our DFT code, HSE06 single point, 6 runs (60 atoms, 1 k-point): from 35 s to 2.1 min (spin-polarised, charged cell) on 16 vCPUs (AMD EPYC), summing to 7.8 min.", "pydefect, finite-size charge corrections, 4 runs: 2 to 4 s each on 4 vCPUs (AMD EPYC), summing to 10 s.", "Our DFT code, r²SCAN single point with band energies (12 atoms, 147 k-points, bands at 26 k-points): 18 s on 4 vCPUs (AMD EPYC).", "Together these used 2.1 vCPU-hours."]}}], "notes_on_the_results": {"notes": ["Charges from +1 to −3 were calculated, in a supercell of 60 atoms whose images lie 9.5 Å apart. There, at one mean-value k-point, away from Γ, VASP relaxed 20 defect structures with PBEsol, and then, with r²SCAN, the best at each charge that the defect held. A relaxation stops, often at its first step in the second functional, once it is predicted to gain under 4 meV more in the first or 8 meV in the second, and that gain is counted. One that runs out of steps may have up to 50 meV left. The size correction (after Kumagai and Oba) uses a static permittivity of 17 to 56 by axis. Of two sites it is on the one that is lowest at a charge of +1, by 0.34 eV in PBEsol. Its other charges were started only there, and on another site its levels may differ.", "VASP then ran HSE06 on five of the defect's structures and on the perfect cell, with the atoms held. Those are the states that were stable in r²SCAN or might become so, and the hybrid hasn't tested any other charge. The valence-band top is the perfect cell's highest level, moved by r²SCAN's step from its k-point to the true top, and the gap of 5.2 eV is HSE06's by our DFT code. These values leave out spin–orbit coupling, which hardly changes the ground state's gap.", "The study in r²SCAN has these doubts. At a charge of −3, but for the move of the conduction-band bottom to HSE06's, electrons are bound hardly more deeply than in the perfect crystal, if at all, and may lie on the host. So that charge isn't counted. Whether a charge more negative than −1 is stable isn't known, since that turns on an energy that this method can't give. The hybrid ran only on its structures, so a level beside a charge of −3 isn't settled here either.", "As the Fermi level rises through the gap, the defect's charge seems to go from +1 to 0, then −1, then −3. (+1/0) lies 3.77 eV above the valence-band top and 1.39 eV below the conduction-band bottom. (0/−1) lies 4.31 eV above the valence-band top and 0.84 eV below the conduction-band bottom. (−1/−3) isn't settled, and came out 4.72 eV above the valence-band top and 0.44 eV below the conduction-band bottom. It takes more than one electron at once (negative U), and there the charge −2 lies 0.22 eV higher.", "Counting from the valence-band top, the study from r²SCAN's energies, in the same gap, has (+1/0) at 3.84 eV; (0/−1) at 4.30 eV; (−1/−3) at 4.59 eV. Not all of that study's levels are settled.", "At a charge of +1, it has 8 O at 1.94 to 2.48 Å, where Hf had 8 O at 2.04 to 2.43 Å. At a charge of 0, with one unpaired electron and 91% of the atoms' spin on one Nb, it has 8 O at 2.01 to 2.52 Å, where Hf had 8 O at 2.04 to 2.43 Å. At a charge of −1, with two unpaired electrons and 92% of the atoms' spin on one Nb, it has 8 O at 2.13 to 2.46 Å, where Hf had 8 O at 2.04 to 2.43 Å. At a charge of −3, with four unpaired electrons and 93% of the atoms' spin on one Nb and two Ti, it has 8 O at 2.12 to 2.45 Å, where Hf had 8 O at 2.04 to 2.43 Å.", "At a charge of −2, HSE06 leaves a force of 2.3 eV/Å, net of any in the perfect cell, on an atom of a localised state that misses being stable by 0.22 eV, so that state might gain up to some tenths of an eV by relaxing.", "In the study in r²SCAN, the last electron at a charge of −1 is bound hardly more deeply, if at all, than one that traps itself in the perfect crystal, which gains 0.86 eV with its self-interaction avoided. So it may belong or pass to the host, and that charge may not be stable. In such a compound of Ti, HSE06's gap may be too wide as well as too narrow, and the levels' depths err with it."]}, "run_times": {"this_property": ["Our DFT code, HSE06 single point with band energies (12 atoms, 75 k-points, bands at 5 k-points): 58 s on 16 vCPUs (AMD EPYC).", "Our DFT code, r²SCAN single point with band energies (12 atoms, 147 k-points, bands at 4 k-points): 11 s on 4 vCPUs (AMD EPYC).", "Our DFT code, r²SCAN DFPT Γ-point phonons, permittivity and Born charges with their ground state (12 atoms, 75 k-points, 75-point k-mesh for the density and further k-points of its own for the field's response): 20 s on 16 vCPUs (AMD EPYC).", "Our DFT code, r²SCAN DFPT Γ-point phonons with their ground state (12 atoms, 288 k-points): 49 s on 16 vCPUs (AMD EPYC).", "pydefect, finite-size charge corrections, 26 runs: 2 to 3 s each on 4 vCPUs, summing to 57 s.", "Its runs, timed or not, include those on the perfect crystal, and the semilocal search for the defect's structures."]}}